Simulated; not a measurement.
{"formula": "KB5O7(OH)2", "space_group": "P2_1/c", "property": "orbital make-up of the electronic states", "method": {"name": "r²SCAN, with Löwdin's projections of the states", "program": "our DFT code", "known_error": "In our tests on 61 crystals, our DFT code and VASP agreed within 0.05 eV on a centre and 1 point on a share nine times in ten, but another choice of orbitals often changes a share by 10 to 60% of itself, and typically moves a centre by 0.1 eV, or by 0.3 for an early metal's d and 0.7 for a metal's p."}, "notes": ["Our DFT code projects the states on free atoms' orbitals, made orthogonal by Löwdin's method, and our own script averages over energy, so counts and shares are approximate.", "A shell's centre is the mean energy of the middle 80% of its filled states, over all its element's atoms, and its marks are the means around their 10% and 90% points. Its count includes its share of the bonds, so a formally empty shell has one too.", "What a shell has below the lowest energy that is counted, as in the 2s bands of N, O and F, is left out, so its count can be short.", "Energies are from the valence-band top, and states are counted down to −12 eV, or −17 for K 3p. A shell may have gaps between its marks, so its centre is a mean and needn't be a level. Weight in a distant band can pull a mark far out, and the centre too.", "The shares of the highest filled and the lowest empty state are means over any states that are degenerate with them. Those within 0.3 eV can differ, since a flatter band nearby can outweigh that state.", "The remaining notes are on the crystal's structure and ground state.", "The gap in r²SCAN is typically 20 to 30% too narrow, by our tests."], "caution": "Some of these results are doubtful; see the notes after them.", "structure": {"cell": {"a": 7.675, "b": 9.053, "c": 12.274, "beta": 119.13}, "sites": [["K", "4e", 0.1518, 0.0763, 0.2654], ["H", "4e", 0.1932, 0.0899, 0.0268], ["H", "4e", 0.4486, 0.5782, 0.6444], ["B", "4e", 0.019, 0.7516, 0.036], ["B", "4e", 0.2588, 0.5635, 0.075], ["B", "4e", 0.2786, 0.7028, 0.2532], ["B", "4e", 0.38, 0.6491, 0.4726], ["B", "4e", 0.4545, 0.1576, 0.5719], ["O", "4e", 0.087, 0.7324, 0.6601], ["O", "4e", 0.0987, 0.6466, 0.9905], ["O", "4e", 0.1329, 0.167, 0.0532], ["O", "4e", 0.2507, 0.631, 0.3504], ["O", "4e", 0.3155, 0.0465, 0.5207], ["O", "4e", 0.3518, 0.5915, 0.1979], ["O", "4e", 0.3571, 0.5623, 0.5564], ["O", "4e", 0.4242, 0.6747, 0.805], ["O", "4e", 0.4685, 0.2467, 0.4842]], "relaxed_in": "r²SCAN", "starting_structure": "a calculated one from the Materials Project"}, "values": {"filled_shells": {"K 3p": {"electrons_per_atom": 6.0, "centre_eV": -10.57, "lower_mark_eV": -10.6, "upper_mark_eV": -10.5}, "H 1s": {"electrons_per_atom": 0.4, "centre_eV": -6.53, "lower_mark_eV": -8.2, "upper_mark_eV": -3.6}, "B 2p": {"electrons_per_atom": 1.1, "centre_eV": -4.66, "lower_mark_eV": -7.3, "upper_mark_eV": -2.0}, "O 2p": {"electrons_per_atom": 4.9, "centre_eV": -2.88, "lower_mark_eV": -7.2, "upper_mark_eV": -0.5}}, "shares_within_0.3_eV_of_the_valence_band_top_percent": {"O 2p": 96, "B 2p": 3, "the rest": 1}, "shares_within_0.3_eV_of_the_conduction_band_bottom_percent": {"H 1s": 7, "O 2p": 2, "B 2p": 1, "the rest": 90}, "shares_of_the_highest_filled_state_percent": {"O 2p": 98, "B 2p": 1, "the rest": 1}, "shares_of_the_lowest_empty_state_percent": {"H 1s": 7, "O 2p": 1, "the rest": 92}}, "ground_state": {"method": "r²SCAN", "program": "our DFT code", "energy_above_hull_meV_per_atom": 0, "magnetic_order": "none"}, "notes_on_the_results": {"notes": ["The highest energy at which K 3p holds most of the states is −10.49 eV, and the next band begins 1.70 eV above that.", "The rest of the states lies in shells that aren't named, such as most elements' outer s, or in no orbital, as between the atoms. At the conduction-band bottom it is so large that the named shells are a poor description. Most metals' empty p shells aren't projected on, so their neighbours' counts and shares take in part of that weight."]}, "run_times": {"this_property": ["Our DFT code, r²SCAN single point with density of states (68 atoms, 36 k-points, 288-point k-mesh for the density of states): 2.5 min on 16 vCPUs (AMD EPYC)."]}}